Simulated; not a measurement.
{"formula": "AgMn2Te4", "space_group": "Fd-3m", "property": "relaxed structure and formation energy", "method": {"name": "r²SCAN+rVV10", "program": "dft"}, "notes": ["A learned potential took the relaxation's first steps, and DFT finished it. No distortion of lower symmetry was looked for, except any that an order of spins or orbitals brings, so the crystal may be unstable against one.", "The values with spin–orbit coupling rest on a further run, with no atom moved and the spins started along c. All the others leave it out.", "The hull is built from a list of measured and predicted phases of these elements, in the same method. Most of those were relaxed by a learned potential and then loosely by DFT, which in a few left the potential's cell as it was.", "In our tests the cohesive energies of 22 transition metals missed by 0.4 eV per atom on average, and a compound carries its elements' errors in proportion.", "The states at the Fermi level are averaged over about 0.1 eV.", "The formation energy is relative to fcc Ag, antiferromagnetic δ-Mn (lower in r²SCAN+rVV10 than its usual form) and trigonal Te.", "Our list of phases has no other structure of this formula, so none was compared.", "r²SCAN+rVV10 can give a metal moments that are too large, or that the real one lacks, and can choose the wrong order."], "values": {"formation_energy_eV_per_atom": -0.347, "energy_above_hull_meV_per_atom": 15, "cohesive_energy_eV_per_atom": 3.22, "band_gap_eV": 0.0, "states_at_fermi_level_per_eV_per_atom": 0.43, "unenhanced_sommerfeld_coefficient_mJ_per_K2_per_mol_of_atoms": 1.0, "density_g_per_cm3": 6.33, "volume_Å3_per_atom": 27.29, "magnetic_order": "ferromagnetic", "kind_of_order_is_decided_in_this_method": true, "net_moment_μB_per_formula_unit": 7.07, "formation_energy_with_spin_orbit_eV_per_atom": -0.346, "band_gap_with_spin_orbit_eV": 0.0, "states_at_fermi_level_with_spin_orbit_per_eV_per_atom": 0.42, "dimensions_of_bonding": 3, "is_polar": false, "nearest_neighbours_Å": {"Ag–Te": 2.71, "Mn–Te": 2.76}, "neighbours": {"Ag": "4 Te at 2.71 Å [AgTe₄ tetrahedron]", "Mn": "6 Te at 2.76 Å [MnTe₆ octahedron, angles 85 to 95°]", "Te": "1 Ag at 2.71 Å and 3 Mn at 2.76 Å"}, "lowest_mixture_of_other_formulas": [{"formula": "MnTe2", "space_group": "P-3m1", "share_of_atoms": 0.643, "formation_energy_eV_per_atom": -0.41, "structure_is_by_analogy": true}, {"formula": "Ag2Te", "space_group": "P2_1/c", "share_of_atoms": 0.214, "formation_energy_eV_per_atom": -0.081, "structure_is_from": "the Materials Project"}, {"formula": "MnTe", "space_group": "P4/nmm", "share_of_atoms": 0.143, "formation_energy_eV_per_atom": -0.568, "structure_is_from": "our own calculations"}], "energy_above_that_mixture_meV_per_atom": 15}, "structure": {"origin_choice": 2, "cell": {"a": 11.519}, "sites": [["Ag", "8a", 0.125, 0.125, 0.125], ["Mn", "16d", 0.5, 0.5, 0.5], ["Te", "32e", 0.2609, 0.2609, 0.2609]], "relaxed_in": "r²SCAN+rVV10", "before_relaxation": {"source": "a calculated one, made by putting other elements into a structure from the Materials Project or the Crystallography Open Database and relaxing it with the learned potential PET-OMat", "space_group": "Fd-3m", "origin_choice": 2, "cell": {"a": 11.56}, "sites": [["Ag", "8a", 0.125, 0.125, 0.125], ["Mn", "16d", 0.5, 0.5, 0.5], ["Te", "32e", 0.2623, 0.2623, 0.2623]]}}, "notes_on_the_results": {"notes": ["Through its 4 Te, Ag shares corners with 12 Mn. Through its 6 Te, Mn shares edges with 6 Mn, and corners with 6 Ag.", "The MnTe₂ in the mixture lies 5 meV per atom below a measured form, which is in space group Pa-3 (COD 1011352).", "The MnTe in the mixture lies 12 meV per atom below its usual form, which is in space group P6_3/mmc (COD 1537607).", "The relaxed crystal is itself among the listed phases, one built by analogy with a form of AgCr₂Te₄."], "on_the_method": {"known_error": "On compounds with a large volume per atom in our tests, it missed measured formation enthalpies by 0.06 eV per atom and volumes by 1.7% on average. Its competing phases and elements may have used any of our builds. Put on one zero, their energies agreed within 0.13 meV per atom in nine of ten, but about one magnetic run in fifty ended in another state."}}, "run_times": {"relaxation_and_ground_state": ["The learned potential PET-OMat, first guess at the structure, which DFT may not use (14 atoms): 7 s on 4 vCPUs (AMD EPYC).", "r²SCAN+rVV10 single point, 3 runs (14 atoms, spin-polarised): from 13 s (3×3×3 k-mesh) to 19 s (128 k-points, light settings) on 4 vCPUs (AMD EPYC), summing to 47 s.", "r²SCAN+rVV10 single point, 6 runs (spin-polarised): from 13 s (14 atoms, 5×5×5 k-mesh, light settings) to 29 s (14 atoms, 6×6×6 k-mesh) on 16 vCPUs (AMD EPYC), summing to 2.3 min.", "r²SCAN+rVV10 relaxation, 2 runs (14 atoms, 5×5×5 k-mesh, spin-polarised): 15 s (5 steps) and 31 s (6 steps) on 16 vCPUs (AMD EPYC).", "r²SCAN+rVV10 single point with band energies, 3 runs (14 atoms, 6×6×6 k-mesh, spin-polarised): from 11 s (bands at 2 k-points) to 21 s (bands at 29 k-points) on 16 vCPUs (AMD EPYC), summing to 45 s.", "r²SCAN+rVV10 single point with density of states (14 atoms, 4×4×4 k-mesh, 8×8×8 k-mesh for the density of states, spin-polarised): 18 s on 16 vCPUs (AMD EPYC).", "r²SCAN+rVV10+SOC single point with density of states (14 atoms, 4×4×4 k-mesh, 8×8×8 k-mesh for the density of states): 62 s on 16 vCPUs (AMD EPYC).", "Together these used 87 vCPU-minutes."]}}